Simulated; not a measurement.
{"formula": "La0.125Bi0.875VO4", "space_group": "I4_1/amd", "property": "random alloy", "of": {"alloy": "La1-xBixVO4", "x": 0.875}, "method": {"name": "r²SCAN on a special quasirandom cell of 96 atoms, at 0 K and without the entropy of mixing; the gap is HSE06's without spin–orbit coupling, self-consistent on one k-point, plus what a dense mesh adds in the end members, and with degenerate band edges averaged", "program": "The DFT code, and icet 4.0 for the arrangement", "known_error": "In our tests on 25 oxides of early transition metals to which it gave 2 to 4 eV, HSE06 missed the measured gap, mostly an edge of absorption, by 0.4 eV on average, and was usually too wide."}, "notes": ["In our tests two codes' mixing energies differed by up to 1.3 meV per atom, which here would be 0.07 eV in the interaction parameter.", "The cell holds only 2 La atoms, so it is a rough stand-in for a random alloy, above all for the bowing.", "The distances are means over each shared site's 8 nearest atoms.", "Coordinates of k are in the reciprocal axes of the conventional cell."], "structure": {"origin_choice": 2, "cell": {"a": 7.325, "c": 6.454}, "sites": [[{"La": 0.125, "Bi": 0.875}, "4a", 0, 0.75, 0.125], ["V", "4b", 0, 0.25, 0.375], ["O", "16h", 0, 0.0695, 0.2062]], "relaxed_in": "r²SCAN", "starting_structure": "one between the relaxed LaVO4 and BiVO4, both begun in the structure of LaVO4, which is a calculated one from the Materials Project"}, "values": {"band_gap_eV": 3.93, "band_gap_with_spin_orbit_eV": 3.72, "gap_type": "direct", "valence_top_at": "near k = (0, 0, 0.67)", "conduction_bottom_at": "near k = (0, 0, 0.67)", "gaps_to_the_conduction_edge_at_other_points_eV": {"zone-boundary point k = (0.5, 0, 0.5)": 4.01, "Γ": 4.28}, "bowing_at_this_x_eV": 0.47, "bowing_with_spin_orbit_eV": 0.71, "end_members_gaps_in_this_structure_eV": {"LaVO4": 4.58, "BiVO4": 3.75}, "mixing_energy_meV_per_atom": 1.4, "interaction_parameter_eV_per_shared_site": 0.076, "formation_energy_eV_per_atom": -2.26, "density_g_per_cm3": 6.04, "volume_Å3_per_atom": 14.43, "volume_above_vegards_law_percent": 0.0, "mean_nearest_neighbour_distances_Å": {"La–O": 2.5, "Bi–O": 2.45}}, "ground_state": {"method": "r²SCAN", "program": "dft", "energy_above_hull_meV_per_atom": 1}, "notes_on_the_results": {"notes": ["The gap with spin–orbit coupling is HSE06's, less the 0.21 eV that the coupling takes from r²SCAN's gap in this cell.", "The bowing is of the gap near k = (0, 0, 0.67), which is 5.59 eV in LaVO4 and 3.75 in BiVO4.", "The structure is the supercell's average, in LaVO4's symmetry, and the atoms lie up to 0.05 Å from its sites. A learned potential took the relaxation's first steps, and DFT finished it.", "The formation energy is relative to rhombohedral Bi, double hcp La, bcc V and O₂ molecules.", "The LaVO₄ on the hull lies 10 meV per atom below a measured form, which is in space group P2_1/c (COD 2300278)."]}, "run_times": {"this_property": ["r²SCAN single point, 3 runs (12 atoms): from 4 s (6×6×6 k-mesh) to 8 s (4×4×4 k-mesh) on 4 vCPUs (AMD EPYC), summing to 17 s.", "r²SCAN relaxation (12 atoms, 45 k-points, 6 steps): 5 s on 4 vCPUs (AMD EPYC).", "r²SCAN single point with band energies, 2 runs (12 atoms, 45 k-points): 5 s (bands at 22 k-points) and 7 s (bands at 60 k-points) on 4 vCPUs (AMD EPYC).", "The learned potential PET-OMat, first guess at the structure, which DFT may not use (12 atoms): 9 s on 4 vCPUs (AMD EPYC).", "r²SCAN single point, 4 runs (12 atoms): from 3 s (4×4×4 k-mesh) to 5 s (6×6×6 k-mesh) on 4 vCPUs (AMD EPYC), summing to 18 s.", "r²SCAN relaxation, 3 runs (12 atoms): from 5 s (32 k-points, 2 steps) to 6 s (45 k-points, 6 steps) on 4 vCPUs (AMD EPYC), summing to 17 s.", "r²SCAN relaxation (96 atoms, 2×2×2 k-mesh, 5 steps): 49 s on 16 vCPUs (AMD EPYC).", "r²SCAN single point with band energies, 5 runs (12 atoms): from 2 s (2×2×2 k-mesh, bands at 3 k-points) to 10 s (4×4×4 k-mesh, bands at 61 k-points) on 4 vCPUs (AMD EPYC), summing to 23 s.", "r²SCAN single point with band energies (96 atoms, 1 k-point, bands at 3 k-points): 25 s on 16 vCPUs (Intel Xeon).", "The learned potential PET-MAD, relaxations of the shaken end members, with the choice of their supercell (96 atoms): 65 s on 4 vCPUs (AMD EPYC).", "HSE06 single point with band energies, 4 runs (12 atoms, bands at 3 k-points): from 9 s (2×2×2 k-mesh) to 18 s (4×4×4 k-mesh) on 16 vCPUs, summing to 52 s.", "icet and the learned potential PET-MAD, search for a special quasirandom structure, and its relaxation to start DFT from (96 atoms): 37 s on 4 vCPUs (AMD EPYC).", "r²SCAN+SOC single point with band energies, 2 runs (12 atoms, 2×2×2 k-mesh, bands at 3 k-points): 5 s each on 4 vCPUs (AMD EPYC).", "r²SCAN+SOC single point with band energies (96 atoms, 1 k-point, bands at 1 k-point): 31 s on 16 vCPUs (AMD EPYC).", "HSE06 single point with unfolded bands (96 atoms, 1 k-point, bands at 3 k-points): 22 min on 16 vCPUs (Intel Xeon).", "Together these used 6.7 vCPU-hours.", "Its runs, timed or not, include those on its pure end members."]}}